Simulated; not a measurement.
{"formula": "CeFe2Al10", "space_group": "Cmcm", "property": "surface energy and work function", "of": {"face": "(1 1 1)", "terminations": ["0.5 Al (out of 2 Al), with Al at 0.28 Å, Al at 0.37 Å, Al at 0.88 Å, Al at 1.08 Å, 2 Fe at 1.22 Å, Al at 1.36 Å, Al at 1.56 Å, Al at 2.08 Å, Al at 2.17 Å, 2 Al at 2.48 Å and 2 Al at 2.68 Å beneath it as cut", "1.5 Al (out of 2 Al), with 2 Al at 0.20 Å and CeAl at 0.76 Å beneath it as cut"]}, "method": {"name": "r²SCAN on a slab", "program": "dft", "known_error": "In our r²SCAN tests on four faces of Fe and Ni, work functions were 0.25 to 1.0 eV too low, and Fe's mean surface energy matched measurement; other magnets' are untested."}, "notes": ["The slab was started in the crystal's magnetic order, and no other was tried at the face.", "Its f electrons can settle in other orbitals than the crystal's, which isn't checked directly. In our tests that moved a metal's surface energy by about 0.1 J/m², and made an oxide's far too high.", "The surface stress is rough: in our test on one face of a metal, it went from 0.8 to 1.9 N/m with the mesh and the thickness.", "The moments are sizes, for each element's outermost atoms, however deep those lie. Each is within a sphere whose radius is about 0.4 of its atom's shortest bond, so a change in that bond at the face changes the value by that alone.", "The cut shares one plane's atoms unevenly between the two sides, and a face that ends in a whole plane can have very different values.", "The cut breaks 31.7 Al–Al (2.57 to 3.02 Å), 13.2 Fe–Al (2.51 to 2.72 Å), 10.6 Ce–Al (3.13 to 3.59 Å) and 2.6 Ce–Fe (3.41 to 3.42 Å) bonds per nm², for the two new faces together.", "The slab's two sides differ, so its energy and stress are their means, and any pair of numbers is in the order of the terminations.", "The slab is bare and stoichiometric. A learned potential (PET-OMat) chose its cut and starting positions, from which r²SCAN relaxed it, with its middle held. A reconstruction may have been missed, and no other thickness was tried.", "The remaining notes are on the crystal's structure and ground state.", "r²SCAN leaves the 4f electron of trivalent Ce at the Fermi level, which can make an insulator a metal. A partly filled 4f shell has several states in r²SCAN, and a calculation can end in one that is up to 0.1 eV per atom above the lowest.", "r²SCAN can give a metal moments that are too large, or that the real one lacks, and can choose the wrong order."], "caution": "Some of these results are doubtful; see the notes after them.", "structure": {"cell": {"a": 8.914, "b": 10.153, "c": 8.966}, "sites": [["Ce", "4c", 0, 0.1228, 0.25], ["Fe", "8d", 0.25, 0.25, 0], ["Al", "8e", 0.2278, 0, 0], ["Al", "8f", 0, 0.1624, 0.5987], ["Al", "8f", 0, 0.3769, 0.0532], ["Al", "8g", 0.1489, 0.6276, 0.25], ["Al", "8g", 0.2301, 0.3608, 0.25]], "relaxed_in": "r²SCAN", "starting_structure": "a calculated one from the Materials Project", "slab": {"atoms": 104, "thickness_A": 10.7, "surface_cell": {"a": 12.64, "b": 13.51, "gamma": 62.3}}}, "values": {"mean_surface_energy_J_per_m2": 1.58, "work_function_eV": [4.35, 3.96], "mean_tensile_surface_stress_averaged_over_directions_N_per_m": 1.0, "outer_atoms_move_out_from_slab_middle_A": [{"Al": -0.12}, {"Al": {"least": -0.13, "greatest": -0.02}}], "moment_within_spheres_of_topmost_atoms_μB": [{"Fe": 2.19, "Ce": 0.72}, {"Fe": {"least": 1.93, "greatest": 2.27}, "Ce": 0.91}], "their_moment_within_spheres_in_the_crystal_μB": [{"Fe": 1.23, "Ce": 0.61}, {"Fe": 1.23, "Ce": 0.61}]}, "ground_state": {"method": "r²SCAN", "program": "dft", "energy_above_hull_meV_per_atom": 0, "magnetic_order": "antiferromagnetic"}, "notes_on_the_results": {"notes": ["The final run, on a finer mesh than the relaxation's, leaves forces of up to 0.11 eV/Å, so the moves are rough.", "Another cut of this face gives 1.58 J/m², as the mean of its two sides.", "Another cut of this face gives 1.58 J/m²."]}, "run_times": {"this_property": ["The learned potential PET-OMat, first guess at the structure, which DFT may not use (52 atoms): 11 s on 4 vCPUs (AMD EPYC).", "The learned potential PET-OMat, screening and relaxations of candidate slabs, 8 runs: from 8 s (at most 96 atoms) to 7.9 min (at most 200 atoms, 9 faces) on 16 vCPUs, summing to 14 min.", "r²SCAN relaxation in a fixed cell (104 atoms, 20 k-points, spin-polarised, cell with vacuum, 5 steps): 17 s on one H100 GPU.", "r²SCAN relaxation in a fixed cell, 5 runs (104 atoms, spin-polarised, cell with vacuum): from 7.2 min (15 k-points, 6 steps) to 16 min (15 k-points, 7 steps) on 16 vCPUs (AMD EPYC), summing to 50 min.", "r²SCAN single point, 9 runs (spin-polarised): from 4.5 min (52 atoms, 336 k-points) to 34 min (104 atoms, 42 k-points, cell with vacuum) on 16 vCPUs, summing to 1.7 h.", "Together these used 44 vCPU-hours and 17 s of an H100.", "These runs were for 6 cuts of its faces together."]}}